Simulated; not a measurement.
{"material": "Pm-3n Nb₃Sn(100) on Pnma ZrGe(110)", "family": "joints between two conductors", "design": {"substrate": "ZrGe", "film": "Nb3Sn", "fit": 1}, "method": "One abrupt interface between two stoichiometric slabs in vacuum, at 0 K, with the film strained to the substrate. Indices are on the axes of each space group's standard setting. Each crystal was relaxed beforehand in r²SCAN+rVV10 in VASP. The learned potential PET-MAD ranked its faces and endings, and with D3 chose the arrangement, and but for magnetic metals and some other magnets set the film's thinning and inner displacements and each slab's far face, which DFT holds as they are. r²SCAN+rVV10 in our DFT code (PAW, 480 eV, dipole correction) relaxed up to 6 Å on each side of the interface, and the same atoms of each slab alone, for up to three pairs of endings. The values are those of the pair with the highest work of separation less the cost of its two cuts, which is the potential's less what the bare slabs gain in DFT.", "check_against_measurements": {"summary": "The works were compared with published values for 30 pairs. The 6 pairs of solid elements, whose values rest on estimated surface energies, were 0.27 J/m² off (root mean square), but the 24 of a metal on a carbide, nitride or boride, mostly measured as liquid drops and then raised by 28% (the median by which the solid metals' calculated surface energies exceed their liquids' measured surface tensions), were 1.3 J/m² too high on average, and their differences hardly beat predicting none (1.15 against 1.26 J/m²). The work functions of 41 faces, nearly all of elements, were 0.31 eV off, and 0.11 eV too low on average. Works between other compounds, and the distance, are unchecked. About a fifth of the library was added after this comparison: most of its magnets, ordered alloys and semimetals, every crystal of over 24 atoms, and those with Pr, Nd or a noble gas.", "properties": {"work of separation": {"bar": "missed, with an error in a change of 1.18 J/m², against a bar of 0.45 and 1.44 for predicting no change", "least_change_taken_as_resolved": "1.45 J/m²"}, "contact potential": {"bar": "missed, with an error in a change of 0.41 eV, against a bar of 0.30 and 0.82 for predicting no change", "least_change_taken_as_resolved": "0.45 eV"}}}, "warnings": ["Nothing tests how far the two crystals would react in time, or whether this interface could be grown. Other faces, endings or oxygen contents can give very different values."], "caution": "Some of these results are doubtful; see the notes after them.", "substrate": {"formula": "ZrGe", "space_group": "Pnma", "lattice_lengths_A": [7.081, 3.903, 5.399], "face": "(110)", "cells_in_the_ending": 1, "outer_planes_before_relaxing": "Ge, Zr at 0.4 Å, Zr at 0.9 Å, Ge at 1.4 Å", "on_the_relaxed_bare_face": "each element's outermost atom lies at a depth of 0.0 Å for Ge and 0.6 Å for Zr", "bare_work_function_eV": 4.0}, "film": {"formula": "Nb3Sn", "space_group": "Pm-3n", "lattice_lengths_A": [5.291, 5.291, 5.291], "face": "(100)", "cells_in_the_ending": 1, "outer_planes_before_relaxing": "Nb, Nb₂Sn at 1.3 Å, Nb at 2.6 Å", "on_the_relaxed_bare_face": "each element's outermost atom lies at a depth of 0.0 Å for Nb and 1.0 Å for Sn", "note": "The lattice lengths are the unstrained crystal's, and the bare levels the strained film's.", "bare_work_function_eV": 3.68}, "fit": "3 cells of Nb₃Sn(100) on 2 of ZrGe(110), with [010] along [001], in 87.3 Å² and 116 atoms; the film is strained by +2.0% and +1.9% in the plane and −1.4% along its normal", "values": {"work_of_separation_J_per_m2": 3.39, "shortest_distance_across_A": 2.56, "contact_potential_eV": -0.33}, "standard_errors": {}, "definitions": {"work_of_separation_J_per_m2": "The energy to part the interface into two relaxed slabs, with the film still strained.", "shortest_distance_across_A": "The shortest distance between an atom of the substrate and one of the film.", "contact_potential_eV": "The film's work function less the substrate's, on the bare faces that join."}, "search": ["the learned potential PET-MAD, with D3's dispersion, relaxed 32 placings of 4 pairs of endings, and has a work of separation of 3.67 J/m² for this one", "ZrGe ends, before relaxing and in one cell of its face, in Ge, Zr at 0.4 Å, Zr at 0.9 Å, Ge at 1.4 Å", "Nb₃Sn ends, before relaxing and in one cell of its face, in Nb, Nb₂Sn at 1.3 Å, Nb at 2.6 Å"], "other_endings": ["in the same DFT with ZrGe ending in Zr, Ge at 0.4 Å, Ge at 0.8 Å, Zr at 1.2 Å, which ranks 0.29 J/m² behind: contact potential −0.02 eV and work of separation 3.08 J/m², with a bare work function of 3.69 eV for ZrGe and Nb–Ge nearest across (its joined cell's furthest atom, of Nb, moved 1.90 Å; less sure, for a rearranged joined cell)", "in the same DFT with Nb₃Sn ending in Nb₂Sn, Nb at 1.3 Å, Nb₂Sn at 2.6 Å, which ranks 0.83 J/m² behind: contact potential +0.26 eV and work of separation 2.56 J/m², with a bare work function of 4.27 eV for Nb₃Sn and Nb–Ge nearest across (its joined cell's furthest atom, of Ge, moved 1.92 Å; less sure, for a rearranged joined cell)"], "bonding": "shortest distance across 2.56 Å (Nb–Ge, the film's atom first); contacts within 1.17 times their covalent radii and 0.7 Å of both atoms' shortest: Nb–Ge 14.9 per nm² at 2.56–3.30 Å, Sn–Zr 4.6 per nm² at 2.93–3.62 Å, Nb–Zr 14.9 per nm² at 2.94–3.57 Å", "structure": {"cell_A": [[5.399, 0.0, 0.0], [0.0, 16.17, 0.0], [0.0, 0.0, 38.4]], "symbols": "Ge Zr Zr Ge Ge Zr Zr Ge Ge Zr Zr Ge Ge Zr Zr Ge Ge Zr Zr Ge Ge Zr Zr Ge Ge Zr Zr Ge Ge Zr Zr Ge Ge Zr Zr Ge Ge Zr Zr Ge Ge Zr Zr Ge Ge Zr Zr Ge Ge Zr Zr Ge Ge Zr Zr Ge Nb Nb Sn Nb Nb Nb Sn Nb Nb Nb Sn Nb Nb Nb Sn Nb Nb Nb Sn Nb Nb Nb Sn Nb Nb Nb Sn Nb Nb Nb Sn Nb Nb Nb Sn Nb Nb Nb Sn Nb Nb Nb Sn Nb Nb Nb Sn Nb Nb Nb Sn Nb Nb Nb Sn Nb Nb Nb Sn Nb", "substrate_atoms": 56, "positions_from_the_learned_potential_A": [[0.64, 5.75, 7.11], [3.32, 5.12, 7.76], [1.99, 8.08, 8.3], [4.63, 7.48, 8.23], [1.98, 2.7, 8.68], [4.74, 1.87, 9.4], [0.69, 4.98, 9.82], [3.52, 4.16, 10.27], [0.75, 7.61, 10.62], [3.39, 6.82, 11.01], [1.98, 1.88, 11.49], [4.55, 1.05, 11.98], [1.87, 4.52, 12.28], [4.69, 3.69, 12.72], [0.71, 6.82, 13.23], [3.52, 6.02, 13.62], [0.84, 1.39, 13.94], [3.41, 0.57, 14.41], [1.95, 3.71, 14.94], [4.57, 2.89, 15.34], [1.91, 6.37, 15.61], [4.72, 5.55, 16.04], [0.67, 0.56, 16.54], [3.45, 7.86, 17.12], [0.67, 3.17, 17.52], [3.24, 2.59, 17.78], [1.98, 5.6, 18.15], [4.64, 4.86, 18.64], [0.64, 13.84, 7.11], [3.32, 13.2, 7.76], [1.99, 16.16, 8.3], [4.63, 15.56, 8.23], [1.98, 10.78, 8.68], [4.74, 9.95, 9.4], [0.69, 13.07, 9.82], [3.52, 12.25, 10.27], [0.75, 15.7, 10.62], [3.39, 14.9, 11.01], [1.98, 9.97, 11.49], [4.55, 9.14, 11.98], [1.87, 12.6, 12.28], [4.69, 11.78, 12.72], [0.71, 14.91, 13.23], [3.55, 14.09, 13.66], [0.85, 9.47, 14.02], [3.44, 8.65, 14.45], [2.04, 11.77, 14.98], [4.65, 10.94, 15.44], [1.92, 14.43, 15.61], [4.75, 13.57, 16.16], [0.73, 8.63, 16.69], [3.39, 16.11, 17.14], [0.86, 11.26, 17.64], [3.49, 10.44, 17.94], [2.24, 13.76, 18.2], [5.08, 14.93, 18.58], [0.91, 15.02, 30.97], [3.75, 15.02, 30.97], [2.33, 12.33, 31.29], [5.03, 12.34, 29.98], [2.33, 13.71, 28.63], [2.33, 10.97, 28.62], [5.03, 15.03, 28.46], [5.03, 12.34, 27.28], [1.0, 15.04, 25.96], [3.66, 15.04, 25.96], [2.33, 12.34, 25.96], [5.03, 12.31, 24.65], [2.33, 13.71, 23.37], [2.36, 10.96, 23.37], [5.03, 15.05, 23.44], [5.01, 12.34, 22.11], [1.0, 15.01, 20.91], [3.67, 14.95, 20.91], [2.29, 12.27, 20.74], [4.91, 12.52, 19.51], [0.91, 9.63, 30.97], [3.75, 9.63, 30.97], [2.33, 6.94, 31.29], [5.03, 6.95, 29.98], [2.33, 8.32, 28.63], [2.33, 5.58, 28.62], [5.03, 9.64, 28.46], [5.03, 6.95, 27.28], [1.0, 9.65, 25.96], [3.66, 9.65, 25.96], [2.33, 6.95, 25.96], [5.02, 6.96, 24.65], [2.36, 8.3, 23.34], [2.32, 5.59, 23.35], [5.09, 9.61, 23.32], [4.92, 6.93, 22.0], [0.8, 9.69, 20.35], [3.63, 9.63, 20.84], [2.17, 6.99, 20.73], [4.84, 7.38, 19.3], [0.91, 4.24, 30.97], [3.75, 4.24, 30.97], [2.33, 1.55, 31.29], [5.03, 1.56, 29.98], [2.33, 2.93, 28.63], [2.33, 0.19, 28.62], [5.03, 4.25, 28.46], [5.03, 1.56, 27.28], [1.0, 4.26, 25.96], [3.66, 4.26, 25.96], [2.33, 1.56, 25.96], [5.03, 1.58, 24.67], [2.34, 2.92, 23.34], [2.34, 0.2, 23.37], [5.05, 4.27, 23.37], [5.09, 1.58, 22.04], [0.93, 4.12, 20.69], [3.58, 4.26, 20.88], [2.47, 1.51, 20.67], [5.24, 1.27, 19.42]], "relaxed_positions_A": [[0.64, 5.75, 7.11], [3.32, 5.12, 7.76], [1.99, 8.08, 8.3], [4.63, 7.48, 8.23], [1.98, 2.7, 8.68], [4.74, 1.87, 9.4], [0.69, 4.98, 9.82], [3.52, 4.16, 10.27], [0.75, 7.61, 10.62], [3.39, 6.82, 11.01], [1.98, 1.88, 11.49], [4.55, 1.05, 11.98], [1.87, 4.52, 12.28], [4.69, 3.69, 12.72], [0.71, 6.82, 13.23], [3.51, 6.03, 13.63], [0.83, 1.41, 13.96], [3.42, 0.59, 14.44], [1.97, 3.73, 14.94], [4.58, 2.92, 15.36], [1.92, 6.39, 15.63], [4.73, 5.57, 16.05], [0.68, 0.58, 16.57], [3.45, 7.87, 17.14], [0.71, 3.19, 17.57], [3.28, 2.61, 17.81], [1.98, 5.66, 18.2], [4.63, 4.87, 18.66], [0.64, 13.84, 7.11], [3.32, 13.2, 7.76], [1.99, 16.16, 8.3], [4.63, 15.56, 8.23], [1.98, 10.78, 8.68], [4.74, 9.95, 9.4], [0.69, 13.07, 9.82], [3.52, 12.25, 10.27], [0.75, 15.7, 10.62], [3.39, 14.9, 11.01], [1.98, 9.97, 11.49], [4.55, 9.14, 11.98], [1.87, 12.6, 12.28], [4.69, 11.78, 12.72], [0.71, 14.91, 13.23], [3.53, 14.1, 13.66], [0.85, 9.48, 14.02], [3.44, 8.66, 14.45], [2.03, 11.8, 14.99], [4.62, 10.96, 15.44], [1.95, 14.46, 15.63], [4.76, 13.61, 16.14], [0.71, 8.64, 16.67], [3.4, 16.12, 17.2], [0.86, 11.28, 17.64], [3.48, 10.46, 17.96], [2.25, 13.75, 18.24], [5.1, 14.88, 18.6], [0.91, 15.06, 31.02], [3.74, 15.07, 31.02], [2.33, 12.37, 31.34], [5.03, 12.38, 30.03], [2.33, 13.75, 28.68], [2.33, 11.02, 28.67], [5.03, 15.08, 28.51], [5.03, 12.38, 27.33], [1.0, 15.08, 26.01], [3.66, 15.08, 26.01], [2.33, 12.39, 26.01], [5.02, 12.35, 24.72], [2.33, 13.75, 23.42], [2.39, 10.99, 23.43], [5.03, 15.09, 23.48], [4.97, 12.41, 22.12], [0.99, 15.06, 20.94], [3.67, 14.96, 20.95], [2.27, 12.3, 20.82], [4.9, 12.47, 19.55], [0.91, 9.67, 31.02], [3.74, 9.68, 31.02], [2.33, 6.98, 31.34], [5.03, 6.99, 30.03], [2.33, 8.36, 28.68], [2.33, 5.63, 28.67], [5.03, 9.69, 28.51], [5.03, 6.99, 27.33], [1.0, 9.69, 26.01], [3.66, 9.69, 26.01], [2.33, 7.0, 26.01], [5.0, 7.01, 24.68], [2.37, 8.34, 23.39], [2.33, 5.64, 23.39], [5.11, 9.67, 23.37], [4.94, 6.95, 22.03], [0.78, 9.75, 20.17], [3.67, 9.69, 20.9], [2.21, 7.06, 20.76], [4.88, 7.36, 19.31], [0.91, 4.28, 31.02], [3.74, 4.29, 31.02], [2.33, 1.59, 31.34], [5.03, 1.6, 30.03], [2.33, 2.97, 28.68], [2.33, 0.24, 28.67], [5.03, 4.3, 28.51], [5.03, 1.6, 27.33], [1.0, 4.3, 26.01], [3.66, 4.3, 26.01], [2.33, 1.61, 26.01], [5.03, 1.61, 24.72], [2.35, 2.96, 23.39], [2.33, 0.23, 23.42], [5.06, 4.3, 23.43], [5.15, 1.61, 22.06], [0.93, 4.13, 20.72], [3.6, 4.35, 20.94], [2.52, 1.56, 20.75], [5.31, 1.23, 19.43]], "largest_force_eV_per_A": 0.071}, "notes_on_the_results": {"warnings": ["The joined cell has rearranged, moving an atom of Ge in ZrGe by 2.1 Å, and another search could end elsewhere."]}, "run_times": ["structure search with the learned potential PET-MAD and D3 (116 atoms): 169 s on 16 vCPUs (Intel Xeon).", "r²SCAN+rVV10 relaxation of a slab in our DFT code, 7 runs (56 to 116 atoms): 110 to 1,520 s each on 16 vCPUs (Intel Xeon).", "r²SCAN+rVV10 single point of a slab in our DFT code, 7 runs (56 to 116 atoms): 48 to 475 s each on 16 vCPUs (Intel Xeon)."]}